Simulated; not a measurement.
{"formula": "DyVO4", "space_group": "I4_1/amd", "property": "the elastic constants, and the bulk, shear and Young's moduli", "method": {"name": "small strains, starting from the crystal as relaxed in MS2", "program": "VASP 6.6.1", "run_in": "MS2", "as_run": ["VASP strained the relaxed crystal, in MS2."], "in_general": "The cell is strained slightly along each independent direction, its atoms are relaxed, and the elastic constants are read from the stresses, in the ground state's own method and magnetic order. The moduli are Hill's means for a dense polycrystal at 0 K. They say how a perfect crystal gives at first, and nothing of when it yields or breaks. Our DFT code, VASP or ABINIT gives the forces and stresses, and our own scripts fit the constants to them. Outside our DFT code they also relax the atoms, and they correct VASP's stress for its cutoff.", "caveats": ["Our PAW files hold the 4f electrons of Dy in the core, as those of a trivalent ion, so its 4f moments and levels are left out unless a method treats that shell by name."]}, "notes": ["VASP strained the relaxed crystal, in MS2."], "caution": "Some of these results are doubtful; see the notes after them.", "values": {"bulk_modulus_in_GPa": 143, "shear_modulus_in_GPa": 51, "Young's_modulus_in_GPa": 137}, "structure": {"origin_choice": 2, "cell": {"a": 7.11, "c": 6.253}, "sites": [["Dy", "4a", 0, 0.75, 0.125], ["V", "4b", 0, 0.25, 0.375], ["O", "16h", 0, 0.0653, 0.2004]], "relaxed_in": "MS2", "starting_structure": "a measured one from the Crystallography Open Database"}, "notes_on_the_results": {"notes": ["Elastic constants in GPa (atoms relaxed under strains of about 1%, x along a and y in the plane of a and b): C₁₁ = 249, C₁₂ = 54.9, C₁₃ = 95.6, C₃₃ = 317, C₄₄ = 46.2, C₆₆ = 18.5.", "A polycrystal, by Hill's mean: bulk modulus 143 GPa, shear modulus 51.1 GPa, Young's modulus 137 GPa, Poisson's ratio 0.34. The crystal is so anisotropic that the mean is only a rough guide, since Reuss's and Voigt's bounds put the shear modulus between 42.1 and 60.1 GPa."]}, "run_times": {"this_calculation": ["The learned potential PET-OMat, finite-difference Hessian to precondition DFT's relaxation, 4 runs (12 atoms): 9 to 10 s each on 4 vCPUs (AMD EPYC), summing to 39 s.", "VASP, MS2 relaxation in a fixed cell for the elastic constants, 4 runs (12 atoms, 5×5×5 k-mesh): from 4.2 min (3 steps) to 8.3 min (4 steps) on 16 vCPUs, summing to 25 min.", "Together these used 6.8 vCPU-hours."]}}